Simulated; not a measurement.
{"formula": "Ni3S2", "space_group": "Cmcm", "property": "electric field gradients and quadrupole couplings", "method": {"name": "r²SCAN", "program": "our DFT code", "known_error": "In our tests on 74 crystals, none a known magnet or with a U, 83 quadrupole couplings lay typically 10% from the measured ones, but small ones can be far off, and in four salts with nearly degenerate d orbitals Fe's Mössbauer splittings were mostly 1.6 to 3 times too large."}, "notes": ["The gradients are for atoms at rest. Vzz is the tensor's principal value of largest size. A coupling is the size of eQVzz/h, for the isotope's tabulated quadrupole moment Q (Stone, IAEA, INDC(NDS)-0833, 2021). A site's number counts its element's sites in the structure's order.", "The gradients are those of the magnetic state, whose order, uneven filling of the orbitals or slight distortion can give a site a gradient or an asymmetry that the structure's symmetry forbids. Where it makes a site's atoms differ, the largest is given. An NQR line leaves out the hyperfine field of that order, which would split it."], "caution": "Some of these results are doubtful; see the notes after them.", "structure": {"cell": {"a": 3.219, "b": 11.11, "c": 6.795}, "sites": [["Ni", "4c", 0, 0.4643, 0.25], ["Ni", "8f", 0, 0.3337, 0.5684], ["S", "4a", 0, 0, 0], ["S", "4c", 0, 0.2593, 0.25]], "relaxed_in": "r²SCAN", "starting_structure": "a calculated one from the Open Quantum Materials Database"}, "values": {"sites": {"Ni1": {"Vzz_1e21_V_per_m2": -4.63, "asymmetry": 0.19, "isotope": "61Ni", "quadrupole_coupling_size_MHz": 18.1, "highest_NQR_line_MHz": 9.12}, "Ni2": {"Vzz_1e21_V_per_m2": -3.16, "asymmetry": 0.54, "isotope": "61Ni", "quadrupole_coupling_size_MHz": 12.4, "highest_NQR_line_MHz": 6.48}, "S1": {"Vzz_1e21_V_per_m2": -4.33, "asymmetry": 0.14, "Vzz_axis": "at 50° to its shortest bond (to Ni)", "isotope": "33S", "quadrupole_coupling_size_MHz": 7.26, "highest_NQR_line_MHz": 3.64}, "S2": {"Vzz_1e21_V_per_m2": 1.69, "asymmetry": 0.94, "Vzz_axis": "along c", "isotope": "33S", "quadrupole_coupling_size_MHz": 2.83, "highest_NQR_line_MHz": 1.61}}}, "ground_state": {"method": "r²SCAN", "program": "our DFT code", "energy_above_hull_meV_per_atom": 137, "magnetic_order": "antiferromagnetic"}, "notes_on_the_results": {"notes": ["By Löwdin's projections, S1's p orbital along the axis of Vzz holds 1.62 electrons, and the two across it 1.55 each on average; S2's p orbital along the axis of Vzz holds 1.55 electrons, and the two across it 1.54 each on average. These counts move charge from anions to cations, so they compare only between sites with like neighbours, and to about 0.03 electron. In our tests an imbalance of under 0.2 electron followed the gradient poorly.", "The gradient at Ni1 and Ni2 is less sure than the known error says. In our repeats of gradients over 0.3 × 10²¹ V/m² that passed our other checks, our DFT code's and VASP's sizes differed by over a quarter at 17 of 48 sites of Ni and 12 of 44 of Ir, against 4% of all others.", "At Ni1 and Ni2, a coarser mesh of k-points may change the gradient by up to a quarter, or by 0.04 × 10²¹ V/m² where it is small.", "Where the asymmetry is near 1, Vzz's sign and axis say little.", "The remaining notes are on the crystal's structure and ground state.", "The crystal lies 137 meV per atom above another structure of this formula, a measured one (COD 9000564) in space group R32.", "Only some starts reach its moments, and DFT often gives such a metal moments that the real one lacks, so this one's may not be real."]}, "run_times": {"this_property": ["Our DFT code, r²SCAN single point with electric field gradients, 2 runs (20 atoms, spin-polarised): 64 s (392 k-points) and 2.1 min (770 k-points) on 16 vCPUs (AMD EPYC).", "Our DFT code, r²SCAN single point (20 atoms, 392 k-points, spin-polarised): 90 s on 16 vCPUs (AMD EPYC).", "Together these used 75 vCPU-minutes."]}}